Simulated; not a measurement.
{"series": "Guests on O's site in Ga2O3 (C2/m)", "what_changes": "the guest", "about": "These values are gathered from the members' own records, and the series may have further members that aren't given here. A pair of members is compared in the methods that have both. The methods disagree on it if two put it in opposite orders, each by more than any stated margin, and it's otherwise too close to tell if one is within that margin. Signs are counted likewise. A percentage is null where the mean size is within the margin. Agreement between methods doesn't show that they're right.", "quantities": [{"quantity": "the donor level, at which it stops being positive, in eV below the conduction-band bottom", "methods_and_checks": ["Each member is one guest atom in a supercell at one k-point, corrected for the cell's size, and usually by a larger cell in r²SCAN, which in narrow gaps has four. With VASP its structures were searched for in PBEsol and relaxed in r²SCAN, with rVV10 where that is named. The hybrids HSE06 and DD-RSH-CAM, in our DFT code, start mainly from those and from each other's, and r²SCAN's levels are set against HSE06's band edges, so the three aren't independent. Spin–orbit coupling is left out. Where an element has several sites, members may be on different ones. A value that isn't settled is left out, and the members' own records have further doubts. On 104 measured levels r²SCAN was 14% of the gap off on average, which passed our mark. It missed on 3d metals on a site and in Ge. On 105 measured levels HSE06 was 13% of the gap off on average, which passed our mark. It missed on 3d metals on a site, on interstitials and in Ge. On 98 measured levels DD-RSH-CAM was 16% of the gap off on average, which passed our mark. It missed on 3d metals on a site, on interstitials, in Ge, on single acceptors, on interstitial hydrogen and on 3d metals. The tests of the method as it's run here weren't blind: the calculation, and our rules for which values count, were refined after results on those cases had been seen, though nothing was fitted to them. In earlier blind tests against measurement, all three passed our mark on hydrogen and missed it on single donors, and r²SCAN passed it on 3d metals and missed it on single acceptors. A level in the gap is never negative, so the tally of signs says nothing here."], "members": [{"member": "H", "note": "It is (+1/−1) in r²SCAN. It isn't settled in HSE06 and DD-RSH-CAM.", "r²SCAN": 0.06}, {"member": "C", "note": "It is (+4/0) in each method. It was also given starting structures that our other runs suggested, which other members may have lacked.", "r²SCAN": 2.04, "HSE06": 1.87, "DD-RSH-CAM": 2.24}, {"member": "N", "r²SCAN": 2.81, "HSE06": 2.56, "DD-RSH-CAM": 3.15}, {"member": "F", "note": "A hydrogen-like model gives it in each method.", "r²SCAN": 0.03, "HSE06": 0.03, "DD-RSH-CAM": 0.03}, {"member": "Si", "note": "It is (+2/0) in each method.", "r²SCAN": 0.9, "HSE06": 0.86, "DD-RSH-CAM": 1.28}, {"member": "P", "note": "It is (+1/−1) in HSE06 and DD-RSH-CAM. It rests on a trapped carrier's orbital in r²SCAN. HSE06 isn't given the part of the larger supercell's change that it has already gained.", "r²SCAN": 0.89, "HSE06": 0.5, "DD-RSH-CAM": 0.88}, {"member": "S", "note": "It is (+2/0) in each method.", "r²SCAN": 2.73, "HSE06": 2.65, "DD-RSH-CAM": 3.13}, {"member": "Cl", "note": "A hydrogen-like model gives it in each method.", "r²SCAN": 0.03, "HSE06": 0.03, "DD-RSH-CAM": 0.03}, {"member": "As", "note": "It is (+1/−1) in HSE06 and DD-RSH-CAM. It rests on a trapped carrier's orbital in r²SCAN. It was also given starting structures that our other runs suggested, which other members may have lacked.", "r²SCAN": 1.03, "HSE06": 0.54, "DD-RSH-CAM": 0.93}, {"member": "Se", "note": "It is (+2/0) in each method.", "r²SCAN": 2.57, "HSE06": 2.52, "DD-RSH-CAM": 3.02}, {"member": "Br", "note": "A hydrogen-like model gives it in each method. It was also given starting structures that our other runs suggested, which other members may have lacked.", "r²SCAN": 0.03, "HSE06": 0.03, "DD-RSH-CAM": 0.03}], "agreement": {"margin": 0.05, "all methods": {"on_each_member's_sign": {"agree": 7, "disagree": 0, "too_close_to_tell": 3}, "on_each_pair's_order": {"agree": 37, "disagree": 2, "too_close_to_tell": 6}}, "HSE06 against r²SCAN": {"on_each_member's_sign": {"agree": 7, "disagree": 0, "too_close_to_tell": 3}, "on_each_pair's_order": {"agree": 37, "disagree": 2, "too_close_to_tell": 6}, "mean_difference": -0.147, "mean_absolute_difference_as_percent_of_the_mean_size": 11.3, "mean_absolute_difference_in_changes_between_members_as_percent_of_their_mean_size": 14.6}, "DD-RSH-CAM against r²SCAN": {"on_each_member's_sign": {"agree": 7, "disagree": 0, "too_close_to_tell": 3}, "on_each_pair's_order": {"agree": 38, "disagree": 1, "too_close_to_tell": 6}, "mean_difference": 0.166, "mean_absolute_difference_as_percent_of_the_mean_size": 14.4, "mean_absolute_difference_in_changes_between_members_as_percent_of_their_mean_size": 18.2}}}, {"quantity": "the acceptor level, at which it turns negative, in eV above the valence-band top", "methods_and_checks": ["Each member is one guest atom in a supercell at one k-point, corrected for the cell's size, and usually by a larger cell in r²SCAN, which in narrow gaps has four. With VASP its structures were searched for in PBEsol and relaxed in r²SCAN, with rVV10 where that is named. The hybrids HSE06 and DD-RSH-CAM, in our DFT code, start mainly from those and from each other's, and r²SCAN's levels are set against HSE06's band edges, so the three aren't independent. Spin–orbit coupling is left out. Where an element has several sites, members may be on different ones. A value that isn't settled is left out, and the members' own records have further doubts. On 104 measured levels r²SCAN was 14% of the gap off on average, which passed our mark. It missed on 3d metals on a site and in Ge. On 105 measured levels HSE06 was 13% of the gap off on average, which passed our mark. It missed on 3d metals on a site, on interstitials and in Ge. On 98 measured levels DD-RSH-CAM was 16% of the gap off on average, which passed our mark. It missed on 3d metals on a site, on interstitials, in Ge, on single acceptors, on interstitial hydrogen and on 3d metals. The tests of the method as it's run here weren't blind: the calculation, and our rules for which values count, were refined after results on those cases had been seen, though nothing was fitted to them. In earlier blind tests against measurement, all three passed our mark on hydrogen and missed it on single donors, and r²SCAN passed it on 3d metals and missed it on single acceptors. A level in the gap is never negative, so the tally of signs says nothing here."], "members": [{"member": "H", "note": "It is (+1/−1) in r²SCAN. None is counted, though there may be one, in HSE06. It isn't settled in DD-RSH-CAM.", "r²SCAN": 4.14}, {"member": "C", "note": "It was also given starting structures that our other runs suggested, which other members may have lacked.", "r²SCAN": 3.44, "HSE06": 3.7, "DD-RSH-CAM": 4.75}, {"member": "N", "r²SCAN": 3.03, "HSE06": 2.97, "DD-RSH-CAM": 4.26}, {"member": "F", "note": "None was found in each method."}, {"member": "Si", "note": "None was found in each method."}, {"member": "P", "note": "It is (+1/−1) in HSE06 and DD-RSH-CAM. It isn't settled in r²SCAN. HSE06 isn't given the part of the larger supercell's change that it has already gained.", "HSE06": 3.71, "DD-RSH-CAM": 4.85}, {"member": "S", "note": "None is counted, though there may be one, in each method."}, {"member": "Cl", "note": "None is counted, though there may be one, in each method."}, {"member": "As", "note": "It is (+1/−1) in HSE06 and DD-RSH-CAM. It isn't settled in r²SCAN. It was also given starting structures that our other runs suggested, which other members may have lacked.", "HSE06": 3.66, "DD-RSH-CAM": 4.79}, {"member": "Br", "note": "None is counted, though there may be one, in each method. It was also given starting structures that our other runs suggested, which other members may have lacked."}], "agreement": {"margin": 0.05, "all methods": {"on_each_member's_sign": {"agree": 4, "disagree": 0}, "on_each_pair's_order": {"agree": 3, "disagree": 0, "too_close_to_tell": 3}}, "DD-RSH-CAM against HSE06": {"on_each_member's_sign": {"agree": 4, "disagree": 0}, "on_each_pair's_order": {"agree": 3, "disagree": 0, "too_close_to_tell": 3}, "mean_difference": 1.15, "mean_absolute_difference_as_percent_of_the_mean_size": 32.8, "mean_absolute_difference_in_changes_between_members_as_percent_of_their_mean_size": 32.3}, "r²SCAN against HSE06": {"on_each_member's_sign": {"agree": 2, "disagree": 0}, "on_each_pair's_order": {"agree": 1, "disagree": 0}, "mean_difference": -0.1, "mean_absolute_difference_as_percent_of_the_mean_size": 4.8, "mean_absolute_difference_in_changes_between_members_as_percent_of_their_mean_size": 43.8}}}, {"quantity": "formation energy from the elements at 0 K, with the Fermi level in mid-gap, in eV", "methods_and_checks": ["The guest comes from its element at 0 K, and any atom that it replaces returns to its own, so no compound limits their chemical potentials. The Fermi level is in the middle of HSE06's gap, and each method has its own lowest charge there. The elements have r²SCAN's structures and magnetic orders in each method, but for weak moments and moves worth under 0.05 eV, and any change that r²SCAN found in a larger supercell is added in each. Unless it's noted otherwise, the r²SCAN and rev-vdW-DF2 values are VASP's, shifted by our DFT code's difference from it on single points in r²SCAN. The HSE06 value comes from the same code and supercells as its levels, with no dispersion forces. The rev-vdW-DF2 value comes from single points in VASP on r²SCAN's structures and spins, at each charge within 0.5 eV of the lowest in r²SCAN. HSE06's and rev-vdW-DF2's formation energies haven't been checked against measurements."], "members": [{"member": "H", "r²SCAN": 3.17, "HSE06": 2.97, "rev-vdW-DF2": 3.07}, {"member": "C", "note": "The shift of VASP's values is 0.36 eV downwards. It was also given starting structures that our other runs suggested, which other members may have lacked.", "r²SCAN": 6.36, "HSE06": 5.78, "rev-vdW-DF2": 5.86}, {"member": "N", "r²SCAN": 4.35, "HSE06": 4.45, "rev-vdW-DF2": 4.42}, {"member": "F", "r²SCAN": -1.42, "HSE06": -1.46, "rev-vdW-DF2": -1.26}, {"member": "Si", "note": "The charge in mid-gap is +4 in r²SCAN, +6 in HSE06, +4 in rev-vdW-DF2.", "r²SCAN": 2.74, "HSE06": 2.09, "rev-vdW-DF2": 2.44}, {"member": "P", "note": "The shift of VASP's values is 0.25 eV downwards. HSE06 isn't given the part of the larger supercell's change that it has already gained.", "r²SCAN": 4.44, "HSE06": 3.92, "rev-vdW-DF2": 4.51}, {"member": "S", "r²SCAN": 3.35, "HSE06": 3.2, "rev-vdW-DF2": 3.38}, {"member": "Cl", "r²SCAN": 1.74, "HSE06": 1.73, "rev-vdW-DF2": 1.74}, {"member": "As", "note": "The charge in mid-gap is +1 in r²SCAN, +5 in HSE06, +5 in rev-vdW-DF2. It was also given starting structures that our other runs suggested, which other members may have lacked.", "r²SCAN": 5.94, "HSE06": 5.52, "rev-vdW-DF2": 5.73}, {"member": "Se", "r²SCAN": 4.42, "rev-vdW-DF2": 4.5}, {"member": "Br", "note": "It was also given starting structures that our other runs suggested, which other members may have lacked.", "r²SCAN": 3.17, "HSE06": 3.03, "rev-vdW-DF2": 3.24}], "agreement": {"margin": 0.1, "all methods": {"on_each_member's_sign": {"agree": 11, "disagree": 0}, "on_each_pair's_order": {"agree": 51, "disagree": 0, "too_close_to_tell": 4}}, "rev-vdW-DF2 against r²SCAN": {"on_each_member's_sign": {"agree": 11, "disagree": 0}, "on_each_pair's_order": {"agree": 51, "disagree": 0, "too_close_to_tell": 4}, "mean_difference": -0.0573, "mean_absolute_difference_as_percent_of_the_mean_size": 3.9, "mean_absolute_difference_in_changes_between_members_as_percent_of_their_mean_size": 9.4}, "HSE06 against r²SCAN": {"on_each_member's_sign": {"agree": 10, "disagree": 0}, "on_each_pair's_order": {"agree": 43, "disagree": 0, "too_close_to_tell": 2}, "mean_difference": -0.261, "mean_absolute_difference_as_percent_of_the_mean_size": 7.7, "mean_absolute_difference_in_changes_between_members_as_percent_of_their_mean_size": 12.6}}}, {"quantity": "its charge with the Fermi level in mid-gap", "methods_and_checks": ["Each member is one guest atom in a supercell at one k-point, corrected for the cell's size, and usually by a larger cell in r²SCAN, which in narrow gaps has four. With VASP its structures were searched for in PBEsol and relaxed in r²SCAN, with rVV10 where that is named. The hybrids HSE06 and DD-RSH-CAM, in our DFT code, start mainly from those and from each other's, and r²SCAN's levels are set against HSE06's band edges, so the three aren't independent. Spin–orbit coupling is left out. Where an element has several sites, members may be on different ones. A value that isn't settled is left out, and the members' own records have further doubts. On 104 measured levels r²SCAN was 14% of the gap off on average, which passed our mark. It missed on 3d metals on a site and in Ge. On 105 measured levels HSE06 was 13% of the gap off on average, which passed our mark. It missed on 3d metals on a site, on interstitials and in Ge. On 98 measured levels DD-RSH-CAM was 16% of the gap off on average, which passed our mark. It missed on 3d metals on a site, on interstitials, in Ge, on single acceptors, on interstitial hydrogen and on 3d metals. The tests of the method as it's run here weren't blind: the calculation, and our rules for which values count, were refined after results on those cases had been seen, though nothing was fitted to them. In earlier blind tests against measurement, all three passed our mark on hydrogen and missed it on single donors, and r²SCAN passed it on 3d metals and missed it on single acceptors. In the tallies, a charge of 0 or two equal charges count as too close to tell."], "members": [{"member": "H", "r²SCAN": 1.0, "HSE06": 1.0, "DD-RSH-CAM": 1.0}, {"member": "C", "note": "It was also given starting structures that our other runs suggested, which other members may have lacked.", "r²SCAN": 4.0, "HSE06": 4.0, "DD-RSH-CAM": 4.0}, {"member": "N", "r²SCAN": 0.0, "HSE06": 0.0, "DD-RSH-CAM": 0.0}, {"member": "F", "r²SCAN": 1.0, "HSE06": 1.0, "DD-RSH-CAM": 1.0}, {"member": "Si", "r²SCAN": 6.0, "HSE06": 6.0, "DD-RSH-CAM": 6.0}, {"member": "P", "note": "HSE06 isn't given the part of the larger supercell's change that it has already gained.", "r²SCAN": 5.0, "HSE06": 5.0, "DD-RSH-CAM": 5.0}, {"member": "S", "r²SCAN": 0.0, "HSE06": 0.0, "DD-RSH-CAM": 0.0}, {"member": "Cl", "r²SCAN": 1.0, "HSE06": 1.0, "DD-RSH-CAM": 1.0}, {"member": "As", "note": "It was also given starting structures that our other runs suggested, which other members may have lacked.", "r²SCAN": 1.0, "HSE06": 5.0, "DD-RSH-CAM": 5.0}, {"member": "Se", "r²SCAN": 0.0}, {"member": "Br", "note": "It was also given starting structures that our other runs suggested, which other members may have lacked.", "r²SCAN": 1.0, "HSE06": 1.0, "DD-RSH-CAM": 1.0}], "agreement": {"all methods": {"on_each_member's_sign": {"agree": 8, "disagree": 0, "too_close_to_tell": 2}, "on_each_pair's_order": {"agree": 32, "disagree": 1, "too_close_to_tell": 12}}, "HSE06 against r²SCAN": {"on_each_member's_sign": {"agree": 8, "disagree": 0, "too_close_to_tell": 2}, "on_each_pair's_order": {"agree": 32, "disagree": 1, "too_close_to_tell": 12}, "mean_difference": 0.4, "mean_absolute_difference_as_percent_of_the_mean_size": 20.0, "mean_absolute_difference_in_changes_between_members_as_percent_of_their_mean_size": 34.6}, "DD-RSH-CAM against r²SCAN": {"on_each_member's_sign": {"agree": 8, "disagree": 0, "too_close_to_tell": 2}, "on_each_pair's_order": {"agree": 32, "disagree": 1, "too_close_to_tell": 12}, "mean_difference": 0.4, "mean_absolute_difference_as_percent_of_the_mean_size": 20.0, "mean_absolute_difference_in_changes_between_members_as_percent_of_their_mean_size": 34.6}}}, {"quantity": "the distance from the guest to its nearest atom at that charge, in Å", "methods_and_checks": ["It is VASP's, in the first supercell, after a search in PBEsol, and wasn't checked against measurement. Each functional relaxes from the last one's structure, and stops once it's predicted to gain under 8 meV more (16 in r²SCAN, after its first step), so distances may be a few hundredths of an Å off its own minimum, or still the last one's."], "members": [{"member": "H", "r²SCAN": 1.72}, {"member": "C", "note": "It was also given starting structures that our other runs suggested, which other members may have lacked.", "r²SCAN": 1.28}, {"member": "N", "r²SCAN": 1.88}, {"member": "F", "r²SCAN": 1.94}, {"member": "Si"}, {"member": "P", "note": "HSE06 isn't given the part of the larger supercell's change that it has already gained.", "r²SCAN": 1.51}, {"member": "S", "r²SCAN": 2.18}, {"member": "Cl", "r²SCAN": 2.32}, {"member": "As", "note": "It was also given starting structures that our other runs suggested, which other members may have lacked.", "r²SCAN": 1.97}, {"member": "Se", "r²SCAN": 2.29}, {"member": "Br", "note": "It was also given starting structures that our other runs suggested, which other members may have lacked.", "r²SCAN": 2.44}]}]}